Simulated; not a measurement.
{"formula": "Ca4Al6O13", "space_group": "I-43m", "property": "core-level shift in X-ray photoemission", "of": {"line": "Ca 2p", "reference": "calcium, in space group 225"}, "method": {"name": "r²SCAN without spin–orbit coupling, with a core electron taken out of one atom in a supercell of 46 atoms, and the valence electrons relaxed (ΔSCF). Our own script subtracts the reference crystal's result", "program": "VASP 6.6.1, with our DFT code and pydefect 0.10.1 for a charged supercell's images", "known_error": "In our tests on 16 lines of oxides with a gap, 11 shifts were 0.4 to 1.5 eV above the measured ones, by 1.1 on average, and the others, which were Ti's and those of the narrow-gap Bi₂O₂Se, were up to 0.8 below them."}, "notes": ["The hole leaves the supercell charged. The screening part includes a correction of +0.89 eV for its periodic images, with the electrons' permittivity of 2.6 that our DFT code gives in r²SCAN.", "Counted from the valence band's top, as the known error's measurements of such crystals are too, a shift tells as much of that top as of the atom's charge. Counted from the Fermi level, as most spectra are, the line would lie higher by up to that top's real distance from the conduction band. The top is r²SCAN's, whose error differs between kinds of state, so a small shift between two crystals with unlike tops may be the functional's.", "A positive shift is a higher binding energy than the reference's. The initial-state part is from the level's depth in the ground state, and the screening part is positive where the hole is screened less well than in the reference. Satellites, vibrations and surfaces are left out.", "The level's depth is from the crystal's own cell, and the screening part from two runs of the supercell with the same settings, with the hole and without. There the hole's atom is a species of its own, and the others may have softer PAW files.", "The reference was calculated at its measured structure.", "The remaining notes are on the crystal's structure and ground state.", "The gap in r²SCAN is typically 20 to 30% too narrow, by our tests."], "caution": "The crystal's structure or ground state is in some doubt; see the notes after the results.", "structure": {"cell": {"a": 8.794}, "sites": [["Ca", "8c", 0.1538, 0.1538, 0.1538], ["Al", "12d", 0.25, 0.5, 0], ["O", "2a", 0, 0, 0], ["O", "24g", 0.1396, 0.1396, 0.41]], "relaxed_in": "r²SCAN", "starting_structure": "a calculated one from the Materials Project"}, "values": {"binding_energy_from_the_valence_band_top_eV": 344.13, "binding_energy_shift_eV": -2.07, "initial_state_part_eV": -5.16, "screening_part_eV": 3.09, "counted_from": "the valence band's top", "reference_counted_from": "the Fermi level"}, "ground_state": {"method": "r²SCAN", "program": "our DFT code", "energy_above_hull_meV_per_atom": 38, "magnetic_order": "none"}, "notes_on_the_results": {"notes": ["The remaining notes are on the crystal's structure and ground state.", "Learned potentials relaxed some other structures of this formula and put them higher, and DFT didn't calculate them, so one may still be lower."]}, "run_times": {"this_property": ["Our DFT code, r²SCAN DFPT permittivity and Born charges with their ground state (23 atoms, 3×3×3 k-mesh): 48 s on 16 vCPUs (Intel Xeon).", "pydefect, image-charge correction: 2 s on 4 vCPUs (AMD EPYC).", "Its runs, timed or not, include those on its reference."]}}